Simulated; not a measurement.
{"formula": "Ta4AlC3", "space_group": "P6_3/mmc", "property": "the elastic constants, and the bulk, shear and Young's moduli", "method": {"name": "small strains, starting from the crystal as relaxed in optB88-vdW", "program": "VASP 6.6.1", "run_in": "optB88-vdW", "as_run": ["VASP strained the relaxed crystal, in optB88-vdW."], "in_general": "The cell is strained slightly along each independent direction, its atoms are relaxed, and the elastic constants are read from the stresses, in the ground state's own method and magnetic order. The moduli are Hill's means for a dense polycrystal at 0 K. They say how a perfect crystal gives at first, and nothing of when it yields or breaks. Our DFT code, VASP or ABINIT gives the forces and stresses, and our own scripts fit the constants to them. Outside our DFT code they also relax the atoms, and they correct VASP's stress for its cutoff.", "caveats": ["Two forms have this group. This is β, with some Ta in trigonal prisms of C, and α is calculated apart."]}, "notes": ["VASP strained the relaxed crystal, in optB88-vdW."], "values": {"bulk_modulus_in_GPa": 238, "shear_modulus_in_GPa": 145, "Young's_modulus_in_GPa": 362}, "structure": {"cell": {"a": 3.101, "c": 24.696}, "sites": [["Ta", "4f", "1/3", "2/3", 0.0549], ["Ta", "4f", "1/3", "2/3", 0.6597], ["Al", "2c", "1/3", "2/3", 0.25], ["C", "2a", 0, 0, 0], ["C", "4e", 0, 0, 0.1106]], "relaxed_in": "optB88-vdW", "starting_structure": "a calculated one from the Materials Project"}, "notes_on_the_results": {"notes": ["Elastic constants in GPa (atoms relaxed under strains of about 2%, x along a and y in the plane of a and b): C₁₁ = 450, C₁₂ = 134, C₁₃ = 142, C₃₃ = 410, C₄₄ = 136.", "A polycrystal, by Hill's mean: bulk modulus 238 GPa, shear modulus 145 GPa, Young's modulus 362 GPa, Poisson's ratio 0.25."]}, "run_times": {"this_calculation": ["The learned potential PET-OMat, finite-difference Hessian to precondition DFT's relaxation, 4 runs (16 atoms): 11 s each on 4 vCPUs (AMD EPYC), summing to 44 s.", "VASP, optB88-vdW relaxation in a fixed cell for the elastic constants, 4 runs (16 atoms, 1,083 k-points): from 8.2 min (3 steps) to 40 min (4 steps) on 32 vCPUs, summing to 78 min.", "Together these used 42 vCPU-hours."]}}